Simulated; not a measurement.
{"formula": "GdRuO4", "space_group": "C2/c", "property": "refractive index and optical absorption", "method": {"name": "r²SCAN by independent particles, moved to HSE06's gap, without excitons, local fields, phonons or spin–orbit coupling", "program": "dft", "known_error": "We have no test on magnets, and in our tests on 54 other crystals with direct gaps over 1.2 eV, it missed the refractive index measured below the gap by 3% on average."}, "notes": ["The onsets share the error of HSE06's gap. In our one test on a magnet of a 4d or 5d metal HSE06's gap was about 2 eV wider than the measured one, and in 44 magnetic insulators of 3d metals it missed by 0.7 eV on average.", "The remaining notes are on the crystal's structure and ground state.", "r²SCAN can choose the wrong magnetic order, or give one to a crystal that really has none."], "caution": "Some of these results are doubtful; see the notes after them.", "values": {"refractive_index_at_long_wavelengths": 2.51, "electronic_permittivity": 6.28, "refractive_index_at_589_nm": 2.77, "refractive_index_at_589_nm_by_polarisation": {"at 55° from a": 2.57, "nearly perpendicular to the ac plane": 2.65, "at 18° from c": 3.08}, "birefringence_at_long_wavelengths": 0.331, "birefringence_at_589_nm": 0.512, "abbe_number": null, "onset_of_direct_absorption_at_1_per_μm_eV": 2.27, "onset_above_band_gap_eV": 0.07, "onset_of_direct_absorption_at_10_per_μm_eV": 2.62, "direct_absorption_at_589_nm_per_μm": 0, "efficiency_of_an_ideal_solar_cell_0.5_μm_thick_by_direct_absorption_percent": 15.9}, "structure": {"cell": {"a": 6.791, "b": 10.847, "c": 5.009, "beta": 127.02}, "sites": [["Gd", "4e", 0, 0.1361, 0.25], ["Ru", "4e", 0, 0.5835, 0.25], ["O", "8f", 0.146, 0.2976, 0.6566], ["O", "8f", 0.2325, 0.4611, 0.2269]], "relaxed_in": "r²SCAN", "starting_structure": "a calculated one from the Open Quantum Materials Database"}, "ground_state": {"method": "r²SCAN", "program": "dft", "energy_above_hull_meV_per_atom": 51, "magnetic_order": "antiferromagnetic"}, "notes_on_the_results": {"notes": ["Every transition is moved up by 1.28 eV, which makes the least direct gap 2.27 eV, as in HSE06. The band gap in HSE06 is 2.20 eV, and without phonons nothing is absorbed between the two.", "The transition across r²SCAN's least direct gap is weak: its Kane energy 2|p|²/m is 0.05 eV, as a mean over polarisations. No transition at that point up to 3.0 eV higher has a mean Kane energy of 1 eV.", "Some polarisation reaches 1 per μm at 2.27 eV, and at 2.47 eV all of them do, a spread of 0.20 eV. The first polarisation lies at 4° from c and the last at 54° from a, 74° apart.", "Up to 9 eV, the mean ε₂, smoothed, has peaks of 5.2 at 3.2 eV, 5.9 at 4.3 eV and 6.0 at 7.0 eV.", "The mean index rises by 0.4201 from 656 to 486 nm, for an Abbe number of 4.2, which doesn't count, since the crystal absorbs at or near those wavelengths.", "Sunlight (AM1.5G) offers 10.7 mA/cm² above the band gap of 2.20 eV, of which a film 500 nm thick on a mirror, with no reflection at its front, absorbs 9.1 by direct transitions. With only the radiative loss of a perfect absorber with that gap, a film's efficiency would be 15.9%. That is as uncertain as the absorption near the edge.", "The shift exceeds the gap that it corrects, so the strength of the absorption near the edge is uncertain. Where that absorption is strong, the index is uncertain too, even at long wavelengths. In a magnet one shift for all transitions is crude, and those within an ion's own shell, which colour many such crystals, are missing. Its magnetic order, with its orbitals, has less symmetry than the given structure, and so adds to any difference between polarisations. Domains, or warmth, would average that part out. r²SCAN misplaces the f levels of Gd, so the transitions from or to them are unreliable.", "The remaining notes are on the crystal's structure and ground state.", "The crystal lies 51 meV per atom above another structure of this formula, one built by analogy with a form of SmRuO₄, in space group P2_1/c.", "In its magnetic order, a distortion shifts atoms by up to 0.01 Å, which is averaged out in the structure that is given.", "Without a U, the gap in r²SCAN of a compound with moments on an open d shell can be several times too narrow.", "The ground state leaves out spin–orbit coupling, which is strong on Ru, and can change or remove the moments, and with them the order and any gap."]}, "run_times": {"this_property": ["HSE06 single point with band energies (24 atoms, 24 k-points, bands at 5 k-points, spin-polarised): 70 s on 16 vCPUs (AMD EPYC).", "r²SCAN single point with independent-particle optics, 2 runs (24 atoms, 144 k-points, spin-polarised): 3.4 min (1 k-point for the optics, 99 empty bands) and 14 min (135 empty bands) on 16 vCPUs (AMD EPYC).", "Together these used 5.0 vCPU-hours."]}}